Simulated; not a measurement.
{"formula": "RbAl(SeO3)(SeO4)", "space_group": "R-3m", "property": "spin–orbit splittings at the band edges", "method": {"name": "r²SCAN with spin–orbit coupling", "program": "dft", "known_error": "In our tests on 11 semiconductors with no atom heavier than tellurium, r²SCAN's split-off energies were typically 5% under the measured ones (in Carrier and Wei, arXiv:cond-mat/0403409), while its gaps are usually too narrow, and its spin splittings have had only one test against measurement (Sakano et al., arXiv:1205.3005)."}, "notes": ["The bands, and so the gap, were made self-consistent with spin–orbit coupling, with no atom moved.", "The crystal has an inversion, which with time reversal keeps every level twofold, so no band's spins are split.", "The remaining notes are on the crystal's structure and ground state.", "The gap in r²SCAN is typically 20 to 30% too narrow, by our tests."], "values": {"r²SCAN_gap_without_the_coupling_eV": 3.57, "r²SCAN_gap_with_the_coupling_eV": 3.57, "valence_top_at": "Γ", "conduction_bottom_at": "Γ", "valence_spin_splitting_meV": 0, "valence_spin_splitting_coefficient_α_eV_Å": 0, "conduction_spin_splitting_meV": 0, "conduction_spin_splitting_coefficient_α_eV_Å": 0}, "structure": {"cell": {"a": 5.292, "c": 41.309}, "sites": [["Rb", "3a", 0, 0, 0], ["Rb", "3b", 0, 0, 0.5], ["Al", "6c", 0, 0, 0.0988], ["Se", "6c", 0, 0, 0.2295], ["Se", "6c", 0, 0, 0.3877], ["O", "6c", 0, 0, 0.3487], ["O", "18h", 0.1637, 0.8363, 0.0675], ["O", "18h", 0.1642, 0.8358, 0.7898]], "relaxed_in": "r²SCAN", "starting_structure": "a guess, made by putting other elements into another crystal's structure, and relaxing or resizing it with learned potentials"}, "ground_state": {"method": "r²SCAN", "program": "dft", "energy_above_hull_meV_per_atom": 10, "magnetic_order": "none"}, "notes_on_the_results": {"notes": ["Without the coupling, neither edge is a threefold level that lies clear of the other bands, so no split-off energy is given."]}, "run_times": {"this_property": ["r²SCAN+SOC single point with band energies (22 atoms, 49 k-points, with a search for the band edges over many further k-points): 18 s on 16 vCPUs (Intel Xeon)."]}}